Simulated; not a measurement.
{"property": "binding energies and charge levels of a defect pair", "host": "bulk hexagonal BN", "formula": "BN", "space_group": "P6_3/mmc", "defect": "Mg on a site of B next to a vacancy of N", "symbol": "Mg_B–v_N", "method": "The defects' values and the gaps are calculated by DFT, and not measured. The main ones are the hybrid HSE06's, with PBE0's and r²SCAN's beside them where those were obtained. The program is the DFT code (and for some runs version 0.2.0), a plane-wave PAW code, at 420 eV, with one mean-value k-point in each supercell. In every functional the cell is held at the measured lattice, and the host's sites and the distances between them are r²SCAN's. At each charge r²SCAN relaxed many starts in the small cell (sites, bonds made or broken, spins and random moves), and the best of those in the main cell. HSE06 then relaxed the best few at the charges that might be stable, with further starts where a carrier might settle on one atom. PBE0, whose gap is wider, relaxed HSE06's lowest states again. Charged cells have Kumagai and Oba's correction (Phys. Rev. B 89, 195205), by our own code, with the static permittivity. Band edges are the perfect crystal's in the same functional, a hybrid's from a coarse mesh plus r²SCAN's change to a fine one, and they aren't shifted to the measured gap. As a check of the size, r²SCAN's lowest structures were relaxed again in the large cell. There is no spin–orbit coupling, dispersion term or vibrational energy. Each run's spin is collinear and fixed. Open shells with no net spin were tried only on dangling bonds in a covalent crystal, or where some moments had turned over by themselves. Holes on separate anions were mostly tried only with parallel spins, so their net spin is undecided.", "known_error": "Against 60 measured levels of pairs, most of them in Si and none a deep one in an oxide, this method's HSE06 missed by 0.09 eV on average and by at most 0.42, so close levels or spins may be in the wrong order, and 14 of the 60 came out metastable or at or beyond a band's edge. Against 18 measured binding energies HSE06 missed by 0.21 eV on average and by at most 0.74, nearly always binding too strongly. Other functionals' values weren't checked against measurements. Levels in wide-gap oxides and nitrides are probably less sure, since they move with the share of exact exchange. The large cell moved about 95% of r²SCAN's levels and bindings by 0.09 eV or less, though it tends to move a layered host's further. Searching 61 defects again, with three times the random moves, found a lower state in HSE06 for 5 of them, by 0.2 to 0.5 eV, and at 7 of 183 stable charges.", "definitions": "The two parts are nearest neighbours of their kinds of site, and an interstitial lies beside its partner or on an atom beside it. A binding energy is the separate parts' energy less the pair's, so it's positive where they attract. At a fixed charge the parts share it in the cheapest way that their counted states allow, which may leave a hole (h⁺) or an electron (e⁻) to the crystal. At a given Fermi level each has its own stable charge, and electrons come and go at that level. A neutral defect is the lowest of its neutral state and its charged ones with their carriers given to the crystal, at the band's edge or self-trapped. Each charge has the lowest sites, shape and spin that were found for it, so a level may join states on unlike sites. Levels are thermodynamic. Stable charges, structures and unlabelled values are HSE06's. A level at or just beyond an edge is of a localised state, and may lie inside the real gap, above all where HSE06's is too narrow. Another functional's values are for the same charges, from its own valence band, and may lie outside its own gap. They're left out where no such state was obtained in it, or its lowest isn't counted. A state isn't counted if a carrier has over 30% of its weight spread on the far half of the atoms, so shallow, hydrogen-like levels are missing, and such a donor or acceptor shows as charged across the gap. Nor is one in which the host breaks down at an extreme charge, by joining its anions with more holes than the parts bring or by further atoms leaving their sites, though most that have a milder charge's shape do count, as do most pairs with v_O at +2. Such states weren't searched in full. A state's energy is its cell's less the perfect cell's, with its electrons exchanged at the valence band's top and no reservoir for its atoms. Its nearest atoms are in Å from its middle. An atom's moment is the spin in its share of the cell, which can be a neighbour's dangling bond's. A small v is a vacancy.", "notes_with_values_in_HSE06_unless_they_name_another_method": ["Some of these results are doubtful; see the notes after them."], "band_gap_eV": {"HSE06": 5.55, "PBE0": 6.3, "r2SCAN": 4.79}, "binding_energies": {"at_fixed_charge": [{"reaction": "Mg_B(0) + v_N(+1) → Mg_B–v_N(+1)", "binding_eV": {"HSE06": 3.71, "PBE0": 3.71, "r2SCAN": 3.61, "r2SCAN_in_the_large_cell": 3.65}}, {"reaction": "Mg_B(-1) + v_N(+1) → Mg_B–v_N(0)", "binding_eV": {"HSE06": 4.75, "PBE0": 4.75, "r2SCAN": 4.62, "r2SCAN_in_the_large_cell": 4.73}}, {"reaction": "Mg_B(-1) + v_N(0) → Mg_B–v_N(-1)", "binding_eV": {"HSE06": 3.77, "PBE0": 3.77, "r2SCAN": 3.64, "r2SCAN_in_the_large_cell": 3.64}}, {"reaction": "Mg_B(-1) + v_N(-1) → Mg_B–v_N(-2)", "binding_eV": {"HSE06": 2.64, "PBE0": 2.62, "r2SCAN": 2.53, "r2SCAN_in_the_large_cell": 2.52}}], "by_fermi_level_in_HSE06": [{"fermi_level": "the valence band's top", "reaction": "Mg_B(+1) + v_N(+1) + e⁻ → Mg_B–v_N(+1)", "binding_eV": {"HSE06": 2.73}}, {"fermi_level": "mid-gap", "reaction": "Mg_B(-1) + v_N(+1) → Mg_B–v_N(0)", "binding_eV": {"HSE06": 4.75}}, {"fermi_level": "the conduction band's bottom", "reaction": "Mg_B(-1) + v_N(-1) → Mg_B–v_N(-2)", "binding_eV": {"HSE06": 2.64}}], "between_neutral_defects_in_HSE06": {"binding_eV": {"HSE06": 6.25}, "with_their_carriers_in_the_crystal": []}}, "stable_charges_in_HSE06": [1, 0, -1, -2], "charge_transition_levels": [{"transition": "(+1/0)", "above_valence_band_eV": {"HSE06": 0.82, "PBE0": 1.18, "r2SCAN": 0.52, "r2SCAN_in_the_large_cell": 0.53}, "below_conduction_band_in_HSE06_eV": 4.73}, {"transition": "(0/-1)", "above_valence_band_eV": {"HSE06": 4.33, "PBE0": 4.71, "r2SCAN": 3.72, "r2SCAN_in_the_large_cell": 3.79}, "below_conduction_band_in_HSE06_eV": 1.22}, {"transition": "(-1/-2)", "above_valence_band_eV": {"HSE06": 5.42, "PBE0": 5.81, "r2SCAN": 4.86, "r2SCAN_in_the_large_cell": 4.91}, "below_conduction_band_in_HSE06_eV": 0.13}], "levels_at_or_just_beyond_an_edge_in_HSE06": [{"transition": "(+2/+1)", "above_valence_band_eV": {"HSE06": -0.06, "PBE0": 0.33}, "below_conduction_band_in_HSE06_eV": 5.61, "below_conduction_band_in_PBE0_eV": 5.97}], "parts_alone": {"Mg_B": {"stable_charges_in_HSE06": [1, 0, -1], "charge_transition_levels": [{"transition": "(+1/0)", "above_valence_band_eV": {"HSE06": 0.98, "PBE0": 1.35, "r2SCAN": 0.57, "r2SCAN_in_the_large_cell": 0.61}, "below_conduction_band_in_HSE06_eV": 4.57}, {"transition": "(0/-1)", "above_valence_band_eV": {"HSE06": 1.85, "PBE0": 2.22, "r2SCAN": 1.53, "r2SCAN_in_the_large_cell": 1.61}, "below_conduction_band_in_HSE06_eV": 3.7}]}, "v_N": {"stable_charges_in_HSE06": [1, 0, -1], "charge_transition_levels": [{"transition": "(+1/0)", "above_valence_band_eV": {"HSE06": 3.35, "PBE0": 3.73, "r2SCAN": 2.74, "r2SCAN_in_the_large_cell": 2.7}, "below_conduction_band_in_HSE06_eV": 2.2}, {"transition": "(0/-1)", "above_valence_band_eV": {"HSE06": 4.28, "PBE0": 4.66, "r2SCAN": 3.75, "r2SCAN_in_the_large_cell": 3.78}, "below_conduction_band_in_HSE06_eV": 1.27}]}}, "states": [{"method": "HSE06", "charge": 3, "stable_for_fermi_levels_eV": null, "net_spin_μB": 1, "structure": "One Mg lies between the sites, with 6 N at 2.00 to 2.48 Å and 4 B at 2.39 to 2.44 Å. A 3-fold site of B is empty, 1.90 Å from the Mg. A 3-fold site of N is empty, 2.98 Å from the Mg. The two empty sites are 1.45 Å apart. Its largest moments, in μB, are 0.47 on N and 0.37 on N.", "energy_eV": {"HSE06": -1376.062}, "of_which_Kumagai_Oba_correction_eV": 2.796}, {"method": "HSE06", "charge": 2, "stable_for_fermi_levels_eV": null, "net_spin_μB": 0, "structure": "One B lies between the sites, with 3 N at 1.42 to 1.63 Å. One B lies between the sites, with 3 N at 1.42 to 1.63 Å. One Mg lies 0.98 Å from a 3-fold site of B, with 3 N at 1.91 to 2.19 Å. A 3-fold site of B is empty, 3.06 Å from the B, 1.07 Å from the B and 2.62 Å from the Mg. A 3-fold site of B is empty, 1.07 Å from the B, 3.07 Å from the B and 2.62 Å from the Mg. A 3-fold site of N is empty, 2.13 Å from the B, 2.13 Å from the B and 1.68 Å from the Mg.", "energy_eV": {"HSE06": -1377.059}, "of_which_Kumagai_Oba_correction_eV": 1.419}, {"method": "HSE06", "charge": 1, "stable_for_fermi_levels_eV": [0.0, 0.82], "net_spin_μB": 1, "structure": "One Mg lies between the sites, with 3 N at 1.98 to 2.19 Å and 2 B at 2.50 Å. A 3-fold site of B is empty, 1.13 Å from the Mg. A 3-fold site of N is empty, 1.57 Å from the Mg. The two empty sites are 1.45 Å apart. Its largest moments, in μB, are 0.41 on N and 0.40 on N.", "energy_eV": {"HSE06": -1377.117}, "of_which_Kumagai_Oba_correction_eV": 0.311, "nearest_atoms": ["Mg 0.00 -0.27 -0.73", "B -1.15 1.65 0.37", "B 1.16 1.65 0.37", "N -1.30 -1.38 0.27", "N 1.31 -1.38 0.27"], "next_state_found": {"method": "HSE06", "higher_by_eV": {"HSE06": 1.35}, "net_spin_μB": 1, "structure": "One Mg lies 0.79 Å from a 3-fold site of B, with 3 N at 1.92 to 2.39 Å. A 3-fold site of N is empty, 1.26 Å from the Mg. Of the host's other atoms, these have drawn together: B–N from 3.33 to 1.76 Å and B–N from 3.33 to 1.76 Å. Its largest moments, in μB, are 0.27 on B, 0.27 on B and 0.11 on Mg."}}, {"method": "HSE06", "charge": 0, "stable_for_fermi_levels_eV": [0.82, 4.33], "net_spin_μB": 0, "structure": "One Mg lies 0.97 Å from a 3-fold site of B, with 3 N at 1.90 to 2.30 Å and 2 B at 2.45 Å. A 3-fold site of N is empty, 1.49 Å from the Mg.", "energy_eV": {"HSE06": -1376.298}, "of_which_Kumagai_Oba_correction_eV": 0, "nearest_atoms": ["Mg 0.00 -0.58 -0.47", "B 1.20 1.36 0.45", "B -1.19 1.36 0.45", "N -1.37 -1.65 0.31", "N 1.37 -1.65 0.29"]}, {"method": "HSE06", "charge": -1, "stable_for_fermi_levels_eV": [4.33, 5.42], "net_spin_μB": 1, "structure": "One Mg lies 0.97 Å from a 3-fold site of B, with 3 N at 1.91 to 2.34 Å and 2 B at 2.36 Å. A 3-fold site of N is empty, 1.48 Å from the Mg. Its largest moments, in μB, are 0.28 on B and 0.28 on B.", "energy_eV": {"HSE06": -1371.971}, "of_which_Kumagai_Oba_correction_eV": 0.314, "nearest_atoms": ["Mg -0.50 0.29 0.46", "B 0.63 -1.52 -0.53", "B 1.65 0.25 -0.52", "N -0.78 2.06 -0.19", "N -2.12 -0.30 -0.35"], "next_state_found": {"method": "HSE06", "higher_by_eV": {"HSE06": 0.06}, "net_spin_μB": 1, "structure": "One Mg lies 0.99 Å from a 3-fold site of B, with 3 N at 1.91 to 2.34 Å and 2 B at 2.36 Å. A 3-fold site of N is empty, 1.46 Å from the Mg. Its largest moments, in μB, are 0.28 on B and 0.28 on B."}}, {"method": "HSE06", "charge": -2, "stable_for_fermi_levels_eV": [5.42, 5.55], "net_spin_μB": 0, "structure": "One Mg lies 0.94 Å from a 3-fold site of B, with 3 N at 1.92 to 2.36 Å and 2 B at 2.28 to 2.29 Å. A 3-fold site of N is empty, 1.47 Å from the Mg. Of the host's other atoms, these have drawn together: B–B from 2.50 to 1.86 Å.", "energy_eV": {"HSE06": -1366.554}, "of_which_Kumagai_Oba_correction_eV": 1.266, "nearest_atoms": ["Mg -0.49 0.30 0.45", "B 0.63 -1.43 -0.55", "B 1.56 0.18 -0.55", "N -2.17 -0.29 -0.28", "N -0.82 2.07 -0.23"], "next_state_found": {"method": "HSE06", "higher_by_eV": {"HSE06": 0.11}, "net_spin_μB": 0, "structure": "One Mg lies 0.96 Å from a 3-fold site of B, with 3 N at 1.92 to 2.36 Å and 2 B at 2.29 Å. A 3-fold site of N is empty, 1.44 Å from the Mg. Of the host's other atoms, these have drawn together: B–B from 2.50 to 1.87 Å."}}], "search": {"charges_tried": [-4, -3, -2, -1, 0, 1, 2, 3, 4], "r2SCAN_relaxations_in_the_small_cell": 427, "r2SCAN_relaxations_in_the_main_cell": 42, "HSE06_relaxations": 20}, "host_crystal": {"lattice": "measured (Wyckoff, Crystal Structures, volume 1, 1963), with the atoms relaxed in r²SCAN", "primitive_cell_Å": ["2.5040 0.0000 0.0000", "-1.2520 2.1685 0.0000", "0.0000 0.0000 6.6610"], "atoms_Å": ["B 0.0000 1.4457 1.6652", "B 1.2520 0.7228 4.9958", "N 0.0000 1.4457 4.9958", "N 1.2520 0.7228 1.6652"], "static_permittivity_in_r2SCAN_xx_yy_zz": [6.2, 6.2, 3.1], "supercells": {"small": {"atoms": 96, "nearest_image_Å": 10}, "main": {"atoms": 168, "nearest_image_Å": 12.8, "matrix": [[-2, 3, -1], [-2, 3, 1], [5, 3, -1]], "k_point": [0.23, 0.27, 0.25]}, "large": {"atoms": 344, "nearest_image_Å": 15.9}}}, "notes_on_the_results": {"notes_with_values_in_HSE06_unless_they_name_another_method": ["No state of Mg_B–v_N(-3) was found, as each relaxation that ended had changed it into other defects or distorted the whole cell."]}, "run_times": ["search of many r²SCAN relaxations, four at a time, in the small cell, 14 runs (95 to 96 atoms): 251 to 1,486 s each on 16 vCPUs (AMD EPYC).", "r²SCAN relaxation, in the main cell, 43 runs: 38 to 136 s each on 8 vCPUs (AMD EPYC, Intel Xeon).", "HSE06 band edges, in the primitive cell (4 atoms): 6 s on 32 vCPUs (AMD EPYC).", "r²SCAN band edges, in the primitive cell, 2 runs (4 atoms): 7 s each on 32 vCPUs (AMD EPYC).", "HSE06 relaxation, in the main cell, 21 runs: 5 to 13 s each on one H100.", "HSE06 relaxation, in the main cell, which ended unfinished: 18 s on one H100.", "r²SCAN relaxation, in the large cell, 6 runs: 4 to 8 s each on one H100.", "PBE0 relaxation, in the main cell, 6 runs: 4 to 6 s each on one H100.", "PBE0 band edges, in the primitive cell (4 atoms): 7 s on 32 vCPUs (AMD EPYC)."]}